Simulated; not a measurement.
{"formula": "Y2CuP", "space_group": "Amm2", "property": "plasma frequency and Fermi velocity", "method": {"name": "r²SCAN", "program": "The DFT code and BoltzTraP2 26.3.1", "known_error": "In our tests on 28 metals, its plasma frequencies missed the measured ones by 13% in the median and were mostly too high, most of all in the magnets Fe and FeSn, at 1.7 and 2.6 times the measured."}, "notes": ["BoltzTraP2 interpolated the bands from 406 irreducible k-points. The sums over the Fermi surface are at 300 K, without spin–orbit coupling. The plasma frequency is Drude's, unscreened. All electrons are taken to have one mean free path λ, which isn't calculated. Correlations that make electrons heavier are left out.", "These are the figures of the magnetic order that is given, and can change much with that order.", "The remaining notes are on the crystal's structure and ground state.", "r²SCAN can give a metal moments that are too large, or that the real one lacks, and can choose the wrong order."], "structure": {"cell": {"a": 3.957, "b": 3.978, "c": 10.643}, "sites": [["Y", "2a", 0, 0, 0], ["Y", "2b", 0.5, 0, 0.2862], ["Cu", "2a", 0, 0, 0.7107], ["P", "2b", 0.5, 0, 0.5707]], "relaxed_in": "r²SCAN", "starting_structure": "a calculated one from the Alexandria database"}, "values": {"plasma_frequency_eV": 2.99, "rms_fermi_velocity_1e5_m_per_s": 3.82, "resistivity_times_mean_free_path_1e-16_ohm_m2": 21.9, "lowest_plasma_frequency_eV": 1.99, "highest_plasma_frequency_eV": 3.53, "resistivity_times_mean_free_path_along_best_axis_1e-16_ohm_m2": 15.6, "resistivity_times_mean_free_path_along_worst_axis_1e-16_ohm_m2": 48.5, "spin_polarisation_of_current_percent": 18}, "ground_state": {"method": "r²SCAN", "program": "dft", "energy_above_hull_meV_per_atom": 89, "magnetic_order": "ferromagnetic"}, "notes_on_the_results": {"notes": ["The plasma frequency is 3.53 eV along b, 3.22 along a and 1.99 along c, with a root mean square of 2.99.", "The resistivity times λ is 15.6 × 10⁻¹⁶ Ω m² along b, 19.0 along a and 48.5 along c, with a harmonic mean of 21.9.", "The mean plasma frequency is 2.29 eV for the majority spin and 1.92 eV for the minority spin, which add in squares. In these sums the two spins have 0.25 and 0.24 states per eV and atom, with root-mean-square velocities of 4.08 and 3.51 × 10⁵ m/s. With one relaxation time, the current's spin polarisation is 18%, in favour of the majority spin."]}, "run_times": {"this_property": ["r²SCAN single point with band energies, 3 runs (4 atoms, 2,600 k-points, spin-polarised): from 27 s (bands at 320 k-points) to 57 s (bands at 406 k-points) on 16 vCPUs, summing to 1.9 min.", "BoltzTraP2, band interpolation and Boltzmann transport, 2 runs (4 atoms, 6 bands): 4 s (161 irreducible k-points) and 5 s (406 irreducible k-points) on 4 vCPUs (Intel Xeon).", "Together these used 31 vCPU-minutes."]}}